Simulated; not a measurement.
{"material": "Pm-3m ScPd₃(100) on Im-3m Cr(100)", "family": "joints between two conductors", "design": {"substrate": "Cr", "film": "ScPd3", "fit": 1}, "method": "One abrupt interface between two stoichiometric slabs in vacuum, at 0 K, with the film strained to the substrate. Indices are on the axes of each space group's standard setting. Each crystal was relaxed beforehand in r²SCAN+rVV10 in VASP. The learned potential PET-MAD ranked its faces and endings, and with D3 chose the arrangement, and but for magnetic metals and some other magnets set the film's thinning and inner displacements and each slab's far face, which DFT holds as they are. r²SCAN+rVV10 in our DFT code (PAW, 480 eV, dipole correction) relaxed up to 6 Å on each side of the interface, and the same atoms of each slab alone, for up to three pairs of endings. The values are those of the pair with the highest work of separation less the cost of its two cuts, which is the potential's less what the bare slabs gain in DFT.", "check_against_measurements": {"summary": "The works were compared with published values for 30 pairs. The 6 pairs of solid elements, whose values rest on estimated surface energies, were 0.27 J/m² off (root mean square), but the 24 of a metal on a carbide, nitride or boride, mostly measured as liquid drops and then raised by 28% (the median by which the solid metals' calculated surface energies exceed their liquids' measured surface tensions), were 1.3 J/m² too high on average, and their differences hardly beat predicting none (1.15 against 1.26 J/m²). The work functions of 41 faces, nearly all of elements, were 0.31 eV off, and 0.11 eV too low on average. Works between other compounds, and the distance, are unchecked. About a fifth of the library was added after this comparison: most of its magnets, ordered alloys and semimetals, every crystal of over 24 atoms, and those with Pr, Nd or a noble gas.", "properties": {"work of separation": {"bar": "missed, with an error in a change of 1.18 J/m², against a bar of 0.45 and 1.44 for predicting no change", "least_change_taken_as_resolved": "1.45 J/m²"}, "contact potential": {"bar": "missed, with an error in a change of 0.41 eV, against a bar of 0.30 and 0.82 for predicting no change", "least_change_taken_as_resolved": "0.45 eV"}}}, "warnings": ["r²SCAN makes chromium's moments several times too large, and its real order is a spin-density wave, so these values needn't be real chromium's.", "Chromium's calculated lattice constant is 2.3% over the measured one, so the strains aren't real chromium's.", "Nothing tests how far the two crystals would react in time, or whether this interface could be grown. Other faces, endings or oxygen contents can give very different values."], "caution": "Some of these results are doubtful; see the notes after them.", "substrate": {"formula": "Cr", "space_group": "Im-3m", "lattice_lengths_A": [2.951, 2.951, 2.951], "face": "(100)", "cells_in_the_ending": 1, "outer_planes_before_relaxing": "Cr, Cr at 1.5 Å, Cr at 3.0 Å", "space_group_note": "The group is that without the spins. The cell was relaxed in a magnetic order of lower symmetry.", "bare_work_function_eV": 3.83}, "film": {"formula": "ScPd3", "space_group": "Pm-3m", "lattice_lengths_A": [3.966, 3.966, 3.966], "face": "(100)", "cells_in_the_ending": 1, "outer_planes_before_relaxing": "Pd₂, ScPd at 2.0 Å", "on_the_relaxed_bare_face": "each element's outermost atom lies at a depth of 0.0 Å for Pd and 1.9 Å for Sc", "note": "The lattice lengths are the unstrained crystal's, and the bare levels the strained film's.", "bare_work_function_eV": 4.74}, "fit": "5 cells of ScPd₃(100) on 9 of Cr(100), with [02-1] along [010], in 78.4 Å² and 132 atoms; the film is strained by −0.2% and −0.2% in the plane and +0.3% along its normal", "values": {"work_of_separation_J_per_m2": 3.21, "shortest_distance_across_A": 2.51, "contact_potential_eV": 0.92}, "standard_errors": {}, "definitions": {"work_of_separation_J_per_m2": "The energy to part the interface into two relaxed slabs, with the film still strained.", "shortest_distance_across_A": "The shortest distance between an atom of the substrate and one of the film.", "contact_potential_eV": "The film's work function less the substrate's, on the bare faces that join."}, "search": ["the learned potential PET-MAD, with D3's dispersion, relaxed 32 placings of 2 pairs of endings, and has a work of separation of 4.71 J/m² for this one", "Cr ends, before relaxing and in one cell of its face, in Cr, Cr at 1.5 Å, Cr at 3.0 Å", "ScPd₃ ends, before relaxing and in one cell of its face, in Pd₂, ScPd at 2.0 Å", "the potential has no spin, and was given V in place of Cr", "in the search, magnetic Cr kept its bulk's structure throughout"], "other_endings": ["in the same DFT with ScPd₃ ending in ScPd, Pd₂ at 2.0 Å, which ranks 0.52 J/m² behind: contact potential +0.33 eV and work of separation 2.70 J/m², with a bare work function of 4.15 eV for ScPd₃ and Pd–Cr nearest across (its joined cell's furthest atom, of Pd, moved 0.29 Å)"], "bonding": "shortest distance across 2.51 Å (Pd–Cr, the film's atom first); contacts within 1.17 times their covalent radii and 0.7 Å of both atoms' shortest: Pd–Cr 57.4 per nm² at 2.51–3.19 Å", "magnetism": ["bulk Cr is antiferromagnetic, with 2.7 µB on Cr, which came lowest from 3 collinear starts in VASP's r²SCAN before it was relaxed, by 293 meV for each magnetic atom; longer and non-collinear orders weren't tried, and the real crystal's may differ", "in our DFT code's spheres, which differ from VASP's, its magnetic atoms nearest the interface have 2.8 to 3.0 µB on Cr, against 3.3 µB on Cr at the bare face; inside the slab they have 2.5 µB on Cr", "Cr's cells are counted as magnetic ones, and its slab's moments needn't cancel", "with spins started as in the bulk, the joined cell has −3.4 µB, and its parts 0.0"], "moments_of_the_structures_atoms_bohr_magnetons": [-3.28, 2.66, -2.48, 2.51, -2.49, 2.47, -2.5, 2.78, -3.28, 2.66, -2.48, 2.52, -2.49, 2.5, -2.5, 2.85, -3.28, 2.66, -2.48, 2.51, -2.48, 2.46, -2.36, 2.76, -3.29, 2.66, -2.48, 2.51, -2.49, 2.46, -2.57, 2.76, -3.28, 2.66, -2.48, 2.52, -2.49, 2.5, -2.58, 2.86, -3.28, 2.66, -2.49, 2.51, -2.49, 2.47, -2.49, 2.78, -3.28, 2.66, -2.48, 2.52, -2.49, 2.5, -2.57, 2.9, -3.29, 2.66, -2.48, 2.52, -2.49, 2.53, -2.57, 2.95, -3.28, 2.66, -2.49, 2.52, -2.49, 2.5, -2.48, 2.9, 0.01, -0.0, 0.0, 0.0, -0.0, 0.0, -0.0, 0.0, -0.0, 0.02, -0.01, 0.07, 0.01, -0.0, 0.0, 0.0, -0.0, 0.0, 0.0, -0.0, -0.0, 0.01, 0.08, 0.12, 0.01, -0.0, 0.0, 0.0, -0.0, 0.01, 0.0, 0.0, -0.0, 0.01, 0.08, 0.07, 0.01, -0.0, 0.0, 0.0, -0.0, 0.01, 0.0, 0.0, -0.01, 0.01, 0.08, 0.06, 0.01, -0.0, 0.0, 0.0, -0.0, 0.0, 0.0, -0.0, -0.01, 0.02, 0.08, 0.12], "structure": {"cell_A": [[8.852, 0.0, 0.0], [0.0, 8.852, 0.0], [0.0, 0.0, 35.84]], "symbols": "Cr Cr Cr Cr Cr Cr Cr Cr Cr Cr Cr Cr Cr Cr Cr Cr Cr Cr Cr Cr Cr Cr Cr Cr Cr Cr Cr Cr Cr Cr Cr Cr Cr Cr Cr Cr Cr Cr Cr Cr Cr Cr Cr Cr Cr Cr Cr Cr Cr Cr Cr Cr Cr Cr Cr Cr Cr Cr Cr Cr Cr Cr Cr Cr Cr Cr Cr Cr Cr Cr Cr Cr Sc Pd Pd Pd Sc Pd Pd Pd Sc Pd Pd Pd Sc Pd Pd Pd Sc Pd Pd Pd Sc Pd Pd Pd Sc Pd Pd Pd Sc Pd Pd Pd Sc Pd Pd Pd Sc Pd Pd Pd Sc Pd Pd Pd Sc Pd Pd Pd Sc Pd Pd Pd Sc Pd Pd Pd Sc Pd Pd Pd", "substrate_atoms": 72, "positions_from_the_learned_potential_A": [[1.48, 1.48, 6.85], [0.0, 0.0, 8.32], [1.48, 1.48, 9.8], [0.0, 0.0, 11.28], [1.48, 1.48, 12.75], [0.0, 0.0, 14.23], [1.48, 1.48, 15.7], [0.0, 0.0, 17.18], [1.48, 4.43, 6.85], [0.0, 2.95, 8.32], [1.48, 4.43, 9.8], [0.0, 2.95, 11.28], [1.48, 4.43, 12.75], [0.0, 2.95, 14.23], [1.48, 4.43, 15.7], [0.0, 2.95, 17.18], [1.48, 7.38, 6.85], [0.0, 5.9, 8.32], [1.48, 7.38, 9.8], [0.0, 5.9, 11.28], [1.48, 7.38, 12.75], [0.0, 5.9, 14.23], [1.48, 7.38, 15.7], [0.0, 5.9, 17.18], [4.43, 1.48, 6.85], [2.95, 0.0, 8.32], [4.43, 1.48, 9.8], [2.95, 0.0, 11.28], [4.43, 1.48, 12.75], [2.95, 0.0, 14.23], [4.43, 1.48, 15.7], [2.95, 0.0, 17.18], [4.43, 4.43, 6.85], [2.95, 2.95, 8.32], [4.43, 4.43, 9.8], [2.95, 2.95, 11.28], [4.43, 4.43, 12.75], [2.95, 2.95, 14.23], [4.43, 4.43, 15.7], [2.95, 2.95, 17.18], [4.43, 7.38, 6.85], [2.95, 5.9, 8.32], [4.43, 7.38, 9.8], [2.95, 5.9, 11.28], [4.43, 7.38, 12.75], [2.95, 5.9, 14.23], [4.43, 7.38, 15.7], [2.95, 5.9, 17.18], [7.38, 1.48, 6.85], [5.9, 0.0, 8.32], [7.38, 1.48, 9.8], [5.9, 0.0, 11.28], [7.38, 1.48, 12.75], [5.9, 0.0, 14.23], [7.38, 1.48, 15.7], [5.9, 0.0, 17.18], [7.38, 4.43, 6.85], [5.9, 2.95, 8.32], [7.38, 4.43, 9.8], [5.9, 2.95, 11.28], [7.38, 4.43, 12.75], [5.9, 2.95, 14.23], [7.38, 4.43, 15.7], [5.9, 2.95, 17.18], [7.38, 7.38, 6.85], [5.9, 5.9, 8.32], [7.38, 7.38, 9.8], [5.9, 5.9, 11.28], [7.38, 7.38, 12.75], [5.9, 5.9, 14.23], [7.38, 7.38, 15.7], [5.9, 5.9, 17.18], [4.99, 4.72, 28.99], [4.11, 2.07, 28.99], [5.88, 2.95, 27.07], [3.22, 3.84, 27.07], [4.99, 4.72, 25.05], [4.11, 2.07, 25.07], [5.88, 2.95, 23.02], [3.23, 3.86, 23.09], [5.01, 4.93, 21.28], [3.89, 2.02, 21.2], [5.89, 2.95, 19.94], [4.23, 4.48, 18.69], [6.77, 1.18, 28.99], [5.88, 7.38, 28.99], [7.65, 8.26, 27.07], [4.99, 0.3, 27.07], [6.77, 1.18, 25.05], [5.88, 7.38, 25.07], [7.68, 8.22, 23.1], [4.95, 0.29, 23.11], [6.73, 0.95, 21.25], [5.88, 7.36, 21.11], [7.35, 7.43, 18.76], [4.35, 1.35, 18.65], [1.45, 2.95, 28.99], [0.56, 0.3, 28.99], [2.34, 1.18, 27.07], [8.54, 2.07, 27.07], [1.45, 2.95, 25.05], [0.57, 0.3, 25.07], [2.26, 1.15, 23.11], [8.53, 2.04, 23.09], [1.44, 2.95, 21.11], [0.46, 0.25, 20.96], [1.53, 1.44, 18.74], [7.59, 1.43, 18.7], [3.22, 8.26, 28.99], [2.34, 5.61, 28.99], [4.11, 6.49, 27.07], [1.45, 7.38, 27.07], [3.22, 8.26, 25.05], [2.34, 5.61, 25.07], [4.08, 6.54, 23.1], [1.45, 7.38, 23.0], [3.14, 8.35, 21.01], [2.45, 5.65, 20.96], [4.45, 7.33, 18.76], [1.48, 7.38, 18.79], [8.54, 6.49, 28.99], [7.65, 3.84, 28.99], [0.57, 4.72, 27.07], [6.76, 5.61, 27.07], [8.54, 6.49, 25.05], [7.65, 3.84, 25.07], [0.65, 4.76, 23.11], [6.81, 5.62, 23.12], [8.63, 6.4, 21.01], [7.86, 3.9, 21.23], [1.42, 4.47, 18.73], [7.45, 4.56, 18.67]], "relaxed_positions_A": [[1.48, 1.48, 6.85], [0.0, 0.0, 8.32], [1.48, 1.48, 9.8], [0.0, 0.0, 11.28], [1.48, 1.48, 12.75], [-0.0, 0.01, 14.21], [1.48, 1.47, 15.7], [0.07, -0.05, 17.1], [1.48, 4.43, 6.85], [0.0, 2.95, 8.32], [1.48, 4.43, 9.8], [0.0, 2.95, 11.28], [1.47, 4.42, 12.75], [-0.0, 2.95, 14.23], [1.47, 4.43, 15.7], [0.04, 2.96, 17.16], [1.48, 7.38, 6.85], [0.0, 5.9, 8.32], [1.48, 7.38, 9.8], [0.0, 5.9, 11.28], [1.48, 7.38, 12.73], [-0.01, 5.9, 14.21], [1.47, 7.38, 15.63], [0.03, 6.01, 17.12], [4.43, 1.48, 6.85], [2.95, 0.0, 8.32], [4.43, 1.48, 9.8], [2.95, 0.0, 11.28], [4.43, 1.48, 12.76], [2.96, 0.0, 14.21], [4.43, 1.46, 15.74], [2.91, -0.11, 17.12], [4.43, 4.43, 6.85], [2.95, 2.95, 8.32], [4.43, 4.43, 9.8], [2.95, 2.95, 11.28], [4.43, 4.42, 12.76], [2.95, 2.95, 14.23], [4.42, 4.43, 15.73], [2.91, 2.94, 17.16], [4.43, 7.38, 6.85], [2.95, 5.9, 8.32], [4.43, 7.38, 9.8], [2.95, 5.9, 11.28], [4.43, 7.38, 12.75], [2.95, 5.9, 14.21], [4.42, 7.37, 15.7], [2.88, 5.96, 17.1], [7.38, 1.48, 6.85], [5.9, 0.0, 8.32], [7.38, 1.48, 9.8], [5.9, 0.0, 11.28], [7.37, 1.48, 12.76], [5.9, 0.01, 14.24], [7.39, 1.48, 15.73], [5.95, -0.02, 17.19], [7.38, 4.43, 6.85], [5.9, 2.95, 8.32], [7.38, 4.43, 9.8], [5.9, 2.95, 11.28], [7.37, 4.42, 12.76], [5.9, 2.95, 14.25], [7.38, 4.44, 15.74], [5.9, 2.95, 17.22], [7.38, 7.38, 6.85], [5.9, 5.9, 8.32], [7.38, 7.38, 9.8], [5.9, 5.9, 11.28], [7.37, 7.38, 12.75], [5.9, 5.9, 14.24], [7.38, 7.38, 15.7], [5.86, 5.92, 17.2], [5.0, 4.72, 28.99], [4.11, 2.06, 28.99], [5.88, 2.95, 27.07], [3.22, 3.84, 27.07], [5.0, 4.72, 25.05], [4.11, 2.07, 25.07], [5.88, 2.95, 23.04], [3.23, 3.86, 23.09], [5.05, 4.9, 21.25], [3.94, 2.05, 21.2], [5.89, 2.95, 19.78], [4.04, 4.53, 18.84], [6.77, 1.18, 28.99], [5.88, 7.38, 28.99], [7.65, 8.26, 27.07], [5.0, 0.3, 27.07], [6.77, 1.18, 25.05], [5.88, 7.38, 25.07], [7.67, 8.22, 23.1], [4.95, 0.29, 23.11], [6.71, 0.99, 21.24], [5.88, 7.37, 21.13], [7.39, 7.47, 18.89], [4.31, 1.23, 18.72], [1.45, 2.95, 28.99], [0.57, 0.29, 28.99], [2.34, 1.18, 27.07], [8.54, 2.07, 27.07], [1.45, 2.95, 25.05], [0.57, 0.3, 25.07], [2.27, 1.16, 23.09], [8.53, 2.04, 23.09], [1.45, 2.95, 21.09], [0.45, 0.26, 21.0], [1.61, 1.42, 18.84], [7.76, 1.39, 18.84], [3.23, 8.26, 28.99], [2.34, 5.61, 28.99], [4.11, 6.49, 27.07], [1.45, 7.38, 27.07], [3.23, 8.26, 25.05], [2.34, 5.61, 25.07], [4.09, 6.53, 23.1], [1.46, 7.38, 23.02], [3.14, 8.35, 21.03], [2.47, 5.65, 21.0], [4.4, 7.29, 18.88], [1.47, 7.38, 18.97], [8.54, 6.49, 28.99], [7.65, 3.83, 28.99], [0.57, 4.72, 27.07], [6.77, 5.61, 27.07], [8.54, 6.49, 25.05], [7.65, 3.84, 25.07], [0.64, 4.74, 23.09], [6.81, 5.61, 23.12], [8.63, 6.41, 21.03], [7.81, 3.86, 21.22], [1.34, 4.49, 18.83], [7.49, 4.66, 18.72]], "largest_force_eV_per_A": 0.069}, "notes_on_the_results": {"warnings": ["The joined cell has rearranged, moving an atom of Pd in ScPd₃ by 1.3 Å, and another search could end elsewhere."]}, "run_times": ["structure search with the learned potential PET-MAD and D3 (132 atoms): 214 s on 16 vCPUs (AMD EPYC).", "r²SCAN+rVV10 relaxation of a slab in our DFT code, 5 runs (60 to 132 atoms): 39 to 2,180 s each on 16 vCPUs (Intel Xeon).", "r²SCAN+rVV10 single point of a slab in our DFT code, 2 runs (132 atoms): 380 to 384 s each on 60 vCPUs (AMD EPYC, Intel Xeon).", "r²SCAN+rVV10 single point of a slab in our DFT code, 3 runs (60 to 72 atoms): 33 to 289 s each on 16 vCPUs (Intel Xeon)."]}